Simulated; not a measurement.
{"formula": "C16H12Cu2HgI4N2S", "space_group": "C2/c", "property": "orbital make-up of the electronic states", "method": {"name": "r²SCAN+rVV10, with Löwdin's projections of the states", "program": "our DFT code", "known_error": "In our tests on 61 crystals, our DFT code and VASP agreed within 0.05 eV on a centre and 1 point on a share nine times in ten, but another choice of orbitals often changes a share by 10 to 60% of itself, and typically moves a centre by 0.1 eV, or by 0.3 for an early metal's d and 0.7 for a metal's p."}, "notes": ["Our DFT code projects the states on free atoms' orbitals, made orthogonal by Löwdin's method, and our own script averages over energy, so counts and shares are approximate.", "A shell's centre is the mean energy of the middle 80% of its filled states, over all its element's atoms, and its marks are the means around their 10% and 90% points. Its count includes its share of the bonds, so a formally empty shell has one too.", "Energies are from the valence-band top, and states are counted down to −12 eV, or −17 for Hg 5d. A shell may have gaps between its marks, so its centre is a mean and needn't be a level. Weight in a distant band can pull a mark far out, and the centre too.", "The shares of the highest filled and the lowest empty state are means over any states that are degenerate with them. Those within 0.3 eV can differ, since a flatter band nearby can outweigh that state.", "These states are calculated without spin–orbit coupling, which would split Hg 5d and I 5p.", "The remaining notes are on the crystal's structure and ground state.", "r²SCAN binds monovalent Cu in halides too weakly against divalent Cu and the metal, by 0.3 to 0.5 eV for each Cu atom in our tests against measurement. So it makes the real CuCl, CuBr and CuI unstable, and halides with less Cu too stable.", "r²SCAN+rVV10 puts Cu's and Ag's filled d levels too high, so such a compound's gap is typically 0.6 to 1.1 eV too narrow, and can close."], "caution": "Some of these results are doubtful; see the notes after them.", "structure": {"cell": {"a": 9.789, "b": 14.061, "c": 16.13, "beta": 95.59}, "sites": [["N", "8f", 0.23, 0.2276, 0.3105], ["H", "8f", 0.0619, 0.1817, 0.0915], ["H", "8f", 0.0763, 0.0022, 0.8437], ["H", "8f", 0.1, 0.0125, 0.1958], ["H", "8f", 0.1374, 0.1127, 0.963], ["H", "8f", 0.1412, 0.3791, 0.5033], ["H", "8f", 0.2178, 0.4419, 0.3727], ["Cu", "8f", 0.1948, 0.2088, 0.7774], ["Hg", "4e", 0, 0.5392, 0.25], ["C", "8f", 0.0128, 0.1539, 0.4563], ["C", "8f", 0.023, 0.0375, 0.6681], ["C", "8f", 0.0288, 0.1161, 0.9711], ["C", "8f", 0.0676, 0.0811, 0.5909], ["C", "8f", 0.1528, 0.1552, 0.4447], ["C", "8f", 0.1953, 0.1938, 0.3704], ["C", "8f", 0.207, 0.0844, 0.5791], ["C", "8f", 0.2507, 0.1198, 0.5062], ["S", "4e", 0, 0.8742, 0.25], ["I", "8f", 0.1248, 0.3434, 0.8783], ["I", "8f", 0.1297, 0.4104, 0.1445]], "relaxed_in": "r²SCAN+rVV10", "starting_structure": "a measured one from the Crystallography Open Database"}, "values": {"filled_shells": {"N 2p": {"electrons_per_atom": 3.7, "centre_eV": -5.5, "lower_mark_eV": -7.6, "upper_mark_eV": -3.0}, "H 1s": {"electrons_per_atom": 0.7, "centre_eV": -6.58, "lower_mark_eV": -10.7, "upper_mark_eV": -4.0}, "Cu 3d": {"electrons_per_atom": 9.7, "centre_eV": -1.23, "lower_mark_eV": -3.0, "upper_mark_eV": -0.3}, "Hg 5d": {"electrons_per_atom": 10.0, "centre_eV": -6.63, "lower_mark_eV": -6.8, "upper_mark_eV": -5.9}, "C 2p": {"electrons_per_atom": 2.7, "centre_eV": -5.71, "lower_mark_eV": -10.0, "upper_mark_eV": -2.1}, "S 3p": {"electrons_per_atom": 3.9, "centre_eV": -4.81, "lower_mark_eV": -7.7, "upper_mark_eV": -0.9}, "I 5p": {"electrons_per_atom": 5.5, "centre_eV": -1.95, "lower_mark_eV": -3.8, "upper_mark_eV": -0.6}}, "shares_within_0.3_eV_of_the_valence_band_top_percent": {"Cu 3d": 51, "I 5p": 28, "S 3p": 12, "C 2p": 4, "H 1s": 1, "the rest": 3}, "shares_within_0.3_eV_of_the_conduction_band_bottom_percent": {"I 5p": 30, "C 2p": 21, "N 2p": 4, "Cu 3d": 2, "H 1s": 1, "S 3p": 1, "the rest": 41}, "shares_of_the_highest_filled_state_percent": {"Cu 3d": 50, "I 5p": 26, "S 3p": 16, "C 2p": 3, "H 1s": 1, "the rest": 2}, "shares_of_the_lowest_empty_state_percent": {"I 5p": 38, "C 2p": 2, "Cu 3d": 2, "H 1s": 1, "the rest": 56}}, "ground_state": {"method": "r²SCAN+rVV10", "program": "our DFT code", "energy_above_hull_meV_per_atom": 214, "magnetic_order": "none"}, "notes_on_the_results": {"notes": ["What a shell has below the lowest energy that is counted, as in the 2s bands of N, O and F, is left out, so its count can be short. That limit may run through a band here, so the marks and centres of H 1s and C 2p may depend on it.", "The rest of the states lies in shells that aren't named, such as most elements' outer s, or in no orbital, as between the atoms. At the conduction-band bottom it is so large that the named shells are a poor description. Most metals' empty p shells aren't projected on, so their neighbours' counts and shares take in part of that weight."]}, "run_times": {"this_property": ["Our DFT code, r²SCAN+rVV10 single point with density of states (76 atoms, 3×3×3 k-mesh, 196-point k-mesh for the density of states): 4.5 min on 16 vCPUs (AMD EPYC)."]}}